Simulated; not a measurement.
{"material": "amorphous Ge₃₄Te₃₄Se₃₂", "family": "selector and phase-change alloys", "design": {"base": "Te", "second": "Se", "second_percent": 32, "third": "Ge", "third_percent": 34, "fourth": null, "fourth_percent": 0}, "nominal_atomic_percent": {"Ge": 34.0, "Se": 32.0, "Te": 34.0}, "method": "One cell of this glass, which learned potentials quenched from the melt and DFT then relaxed. One cell's values scatter about the glass's. The melts were cooled under a load, which was chosen to bring six trial glasses near their measured densities. So fast a quench leaves more disorder than a real glass has, and the composition may really crystallise or unmix. VASP then calculated the cells in r²SCAN+rVV10 at one k-point, without spin. A cell counts as relaxed if no force is over 0.15 eV/Å. A learned potential proposes how the ions follow a strain or a field, and directions in which it slides are pinned. That can leave one cell's modulus a fifth too high. The moduli are Voigt's averages, an upper bound. Neighbours are counted within 0.4 Å of the sum of their covalent radii but not across four-membered rings, and their means are over the atoms. The mean bond length averages each kind of bond's median. The formation energy is from the elements' crystals and molecules, whose runs had their own cutoff and k-meshes, with no correction. The electrons' responses are plain r²SCAN's. The spectrum is of independent electrons on a finer mesh, with the empty bands raised by HSE06's shift. Tauc's line is fitted where α is 100,000 to 400,000 per cm. The index is at 1550 nm, from that spectrum alone. The index leaves out the defects' absorption, below the Tauc gap or under 0.25 eV in r²SCAN. A nearly gapless cell's index can be a fifth from the others'.", "check_against_measurements": {"summary": "Against measurements on chalcogenide films and glasses, this method's mean error, and its root-mean-square error in a change, were: density 3% low and 4% (32 cases, and 1 with no value); Young's modulus 14% low and 20% (32 cases); index 7% high and 11% (18 cases); dielectric constant κ 4% high and 24% (8 cases, and 2 with no value); Tauc gap 22% low and 29% (27 cases). Over amorphous materials of all sorts, they were 1% high and 2% for 50 bond lengths, and 1% high and 13% for 53 coordination numbers. Between like materials the Tauc gap did no better than predicting no change. There were too few cases to judge dielectric constant κ. No formation energy or thermal conductivity was compared.", "properties": {"density": {"bar": "met", "least_change_taken_as_resolved": "10%"}, "Young's modulus": {"bar": "missed, with an error in a change of 20%, against a bar of 13% and 44% for predicting no change", "least_change_taken_as_resolved": "22%"}, "refractive index": {"bar": "missed, with an error in a change of 11%, against a bar of 3.5% and 22% for predicting no change", "least_change_taken_as_resolved": "13%"}, "mean bond length": {"bar": "missed, with an error in a change of 2.7% among films, against a bar of 2% and 22% for predicting no change", "least_change_taken_as_resolved": "4%"}, "mean coordination number": {"bar": "missed, with an error in a change of 13% (15% among films), against a bar of 10% and 69% for predicting no change", "least_change_taken_as_resolved": "17%"}}, "failed": {"Tauc gap, between like materials": "an error in a change of 29%, against a bar of 9% and 24% for predicting no change"}}, "atoms_in_the_cell": {"Ge": 34, "Se": 32, "Te": 34}, "density_g_per_cm3": 4.864, "youngs_modulus_gpa": 22.145, "mean_coordination": 2.68, "mean_bond_length_angstrom": 2.511, "formation_energy_ev_per_atom": -0.073, "bulk_modulus_gpa": 15.706, "shear_modulus_gpa": 8.753, "failures": [], "structure_from_the_learned_potential": {"cubic_cell_side_angstrom": 14.677, "positions_angstrom": {"Ge": [[3.345, 14.376, 11.268], [6.035, 4.851, 6.748], [5.895, 3.587, 13.632], [2.808, 2.339, 7.9], [10.553, 13.77, 1.205], [3.5, 13.464, 1.987], [4.877, 6.655, 4.066], [14.264, 0.433, 8.248], [1.83, 8.654, 11.638], [6.503, 0.936, 8.495], [12.1, 5.829, 4.477], [10.135, 2.511, 2.365], [11.99, 10.808, 3.079], [14.514, 7.943, 8.6], [9.022, 3.063, 6.377], [6.239, 13.156, 14.383], [11.595, 5.428, 6.913], [12.573, 2.43, 5.465], [9.854, 12.441, 13.831], [3.442, 7.092, 13.715], [14.4, 9.223, 5.167], [3.442, 5.499, 0.936], [2.884, 1.996, 0.213], [10.95, 9.379, 10.653], [10.446, 5.167, 14.091], [4.355, 12.6, 4.139], [7.497, 0.55, 11.929], [3.264, 6.762, 8.954], [7.159, 12.758, 6.456], [7.222, 7.236, 12.565], [8.687, 6.705, 4.416], [8.427, 11.849, 3.28], [12.892, 12.819, 9.8], [6.351, 9.443, 5.731]], "Se": [[7.312, 2.249, 10.252], [11.347, 11.25, 9.003], [6.702, 2.342, 6.516], [9.816, 10.288, 2.175], [0.949, 9.518, 7.214], [12.473, 3.668, 3.358], [12.152, 13.188, 2.898], [5.833, 11.047, 7.403], [5.945, 14.183, 4.979], [2.655, 6.38, 11.493], [5.634, 4.524, 1.118], [14.321, 8.905, 10.79], [1.687, 8.685, 14.01], [12.15, 0.387, 9.303], [12.217, 10.177, 5.368], [6.931, 7.185, 2.902], [2.255, 12.199, 11.16], [0.168, 12.845, 8.395], [9.09, 4.411, 1.164], [10.697, 7.215, 3.212], [9.183, 11.972, 5.518], [8.117, 13.927, 8.271], [4.429, 8.034, 5.939], [3.211, 7.275, 2.526], [8.458, 4.299, 4.418], [6.606, 5.038, 11.889], [3.772, 2.871, 12.842], [8.382, 14.004, 2.274], [0.995, 5.887, 8.585], [13.245, 3.787, 7.292], [7.597, 1.908, 13.889], [4.576, 4.391, 4.762]], "Te": [[9.612, 7.603, 13.546], [4.069, 11.684, 0.237], [14.624, 0.731, 5.553], [12.657, 4.903, 11.004], [2.094, 2.689, 5.361], [0.967, 10.693, 3.406], [4.37, 4.234, 8.872], [13.661, 9.617, 1.544], [4.706, 1.07, 1.803], [2.491, 12.055, 5.744], [12.831, 5.895, 0.282], [7.064, 7.905, 10.065], [8.506, 10.244, 9.999], [1.521, 3.846, 1.462], [5.981, 10.59, 3.28], [11.522, 1.318, 0.388], [14.529, 6.674, 4.506], [9.508, 4.671, 8.303], [5.797, 13.27, 11.584], [11.978, 7.728, 8.01], [7.768, 10.969, 14.073], [10.442, 0.987, 5.792], [0.903, 13.793, 1.917], [0.883, 2.206, 9.619], [10.518, 3.576, 12.042], [8.495, 8.166, 6.534], [4.041, 14.676, 8.409], [13.469, 12.692, 12.367], [11.698, 10.73, 13.078], [9.844, 14.12, 11.807], [5.592, 8.437, 14.18], [3.678, 10.141, 10.551], [1.192, 0.244, 14.074], [14.279, 4.371, 13.193]]}}, "structure_relaxed_by_dft": {"cubic_cell_side_angstrom": 14.716, "positions_angstrom": {"Ge": [[3.267, 14.493, 11.132], [6.045, 4.948, 6.557], [5.977, 3.606, 13.592], [3.242, 2.35, 7.793], [10.606, 13.812, 1.236], [3.482, 13.606, 2.085], [4.824, 6.645, 3.959], [14.624, 0.536, 8.58], [1.598, 8.636, 11.538], [6.305, 0.757, 8.543], [12.064, 5.755, 4.569], [10.221, 2.41, 2.471], [11.956, 10.809, 3.081], [14.445, 7.9, 8.538], [8.866, 2.992, 6.576], [6.257, 13.377, 14.553], [11.523, 5.412, 6.979], [12.521, 2.386, 5.694], [9.936, 12.569, 13.866], [3.517, 7.183, 13.476], [14.334, 9.264, 5.225], [3.555, 5.623, 0.689], [2.944, 2.026, 0.111], [11.026, 9.619, 10.664], [10.447, 5.085, 14.209], [4.332, 12.625, 4.187], [7.475, 0.611, 11.969], [3.332, 7.243, 8.847], [7.149, 12.676, 6.533], [7.371, 7.25, 12.526], [8.626, 6.527, 4.47], [8.395, 11.881, 3.253], [13.378, 12.763, 10.067], [6.356, 9.452, 5.56]], "Se": [[7.104, 2.211, 10.241], [11.668, 11.488, 9.126], [6.531, 2.309, 6.606], [9.802, 10.318, 2.139], [0.704, 9.69, 7.314], [12.509, 3.543, 3.536], [12.205, 13.179, 2.894], [5.829, 10.92, 7.39], [5.979, 14.131, 5.042], [2.631, 6.442, 11.324], [5.706, 4.611, 0.991], [14.071, 8.496, 10.835], [1.74, 8.777, 13.903], [12.647, 0.359, 9.855], [12.166, 10.236, 5.382], [6.943, 7.147, 2.914], [2.435, 12.192, 11.859], [0.618, 12.997, 8.657], [9.142, 4.293, 1.286], [10.652, 7.144, 3.312], [9.113, 11.816, 5.521], [8.094, 13.933, 8.311], [4.363, 8.1, 5.773], [3.291, 7.37, 2.309], [8.652, 4.092, 4.462], [6.494, 5.137, 11.857], [3.92, 2.751, 12.758], [8.461, 14.1, 2.379], [1.209, 6.076, 8.324], [13.203, 3.815, 7.46], [7.706, 1.97, 13.924], [4.5, 4.41, 4.62]], "Te": [[9.631, 7.541, 13.765], [4.179, 11.754, 0.405], [14.607, 0.721, 5.787], [12.426, 5.268, 11.102], [1.854, 2.653, 5.392], [0.871, 10.664, 3.407], [4.429, 4.784, 8.686], [13.635, 9.523, 1.62], [4.731, 1.148, 1.788], [2.481, 12.068, 5.773], [12.821, 5.808, 0.385], [7.537, 7.854, 9.987], [8.493, 10.408, 10.203], [1.62, 3.988, 1.216], [5.962, 10.662, 3.055], [11.57, 1.327, 0.411], [14.471, 6.689, 4.646], [9.369, 4.791, 8.343], [5.73, 13.41, 11.806], [11.892, 7.735, 8.012], [7.811, 11.167, 14.235], [10.416, 0.932, 6.219], [0.901, 13.935, 1.863], [1.274, 2.419, 9.583], [10.555, 3.546, 12.123], [8.356, 8.019, 6.56], [4.004, 14.164, 8.432], [14.177, 12.014, 12.468], [11.691, 10.777, 13.168], [9.794, 14.112, 11.756], [5.546, 8.748, 13.62], [3.07, 10.304, 10.158], [1.273, 0.214, 14.03], [14.283, 4.675, 13.048]]}}, "run_times": ["melt and quench on a learned NEP in LAMMPS, and an anneal on PET-MAD-S 1.6, 6 runs (100 atoms): 737 to 797 s each on 4 vCPUs (AMD EPYC, Intel Xeon).", "r²SCAN+rVV10 relaxation in VASP, 6 runs (100 atoms): 441 to 1,027 s each on 16 vCPUs (AMD EPYC, Intel Xeon).", "r²SCAN response to a field in VASP, 4 runs (100 atoms): 1,530 to 5,003 s each on 16 vCPUs (AMD EPYC).", "r²SCAN+rVV10 force constants in VASP, 4 runs (100 atoms): 377 to 826 s each on 16 vCPUs (AMD EPYC, Intel Xeon).", "r²SCAN+rVV10 elastic constants in VASP, 6 runs (100 atoms): 749 to 1,202 s each on 16 vCPUs (AMD EPYC, Intel Xeon).", "HSE06 levels in VASP, 4 runs (100 atoms): 156 to 268 s each on 16 vCPUs (AMD EPYC, Intel Xeon).", "r²SCAN optical spectrum in VASP, 4 runs (100 atoms): 415 to 913 s each on 16 vCPUs (AMD EPYC, Intel Xeon)."]}